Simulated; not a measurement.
{"material": "Hf0.5Zr0.5O2 with Y on 6.25% of the cation sites, Ga on 6.25% of the cation sites and compensating vacancies on 3.12% of the O sites, stress-free", "wanted": "its permittivity, stiffness and piezoelectric constants", "series": ["Hf0.5Zr0.5O2 with 2 X on cation sites, 2 Ga on cation sites and 2 anion vacancies, in a cell of 32 formula units, stress-free: the element X changes", "Hf0.5Zr0.5O2 with 2 Y on cation sites, 2 X on cation sites and 2 anion vacancies, in a cell of 32 formula units, stress-free: the element X changes", "Hf0.5Zr0.5O2 with n Y on cation sites, n Ga on cation sites and n anion vacancies, in a cell of 32 formula units, stress-free: the number n changes", "Fluorite oxides with 2 Y on cation sites, 2 Ga on cation sites and 2 anion vacancies, in a cell of 32 formula units, stress-free: the host changes"], "method": "Plane-wave PAW DFT in our DFT code, at 0 K, in a neutral periodic cell of 32 formula units, Hf14Zr14Y2Ga2O62, with a smooth cutoff centred at 570 eV (510 in HSE06). Structures were searched with the learned potential PET-MAD, and relaxed on the forces of r²SCAN+rVV10. The cations are in one fixed quasi-random arrangement. Vacancies and guest anions are on the lowest sites that a search of each stress-free phase found. The search for the tetragonal phase leans against forms in which Hf and Zr lose their eighth bond, so such a form can lie lower. The cell's edges are relaxed and its angles held, but for the monoclinic one. Values in r²SCAN, PBEsol, LDA and HSE06 are each relaxed again in that functional, on its own lattice. Gaps are between the last filled and the first empty level on four k-points that include Γ, after a search for lower electronic states. Optical permittivities and Born charges are by perturbation theory, on k-points that our DFT code refines. The ions' harmonic response, the stiffness and the Berry phases are by finite differences on the k-point (¼, ¼, ¼), and in HSE06 on those four points.", "definitions": "Permittivities are relative and at fixed strain, stiffnesses are at fixed field, and piezoelectric constants are the proper ones. All are those of one domain, with no part from moving walls, hopping defects or a change of phase. Axes 1, 2 and 3 are x, y and z, which lie along or near each cell's a, b and c. In the polar phase a is the long axis, and c points along the polarisation as counted from the fluorite structure. The tetragonal phase has a cell like the fluorite's, and its fourfold axis is that of its largest shift, which is usually a. d33f is along c, with the plane across it clamped. A mean is a third of the trace. The effective polar frequency is that at which one vibration with all the Born charges' strength would give the ions' part of the permittivity. The shifts are means along axis 3, for a field or a strain along it, and linearity is tested only there. Coordinations are Hoppe's effective ones.", "known_errors": ["Mean errors of r²SCAN+rVV10 against measurements at room temperature, with marks that were set beforehand: monoclinic and polar fluorites' static permittivity, 17% on 4 values (mark 25%); bulk yttria-stabilised zirconia's static permittivity, 21% on 4 values (mark 20%) and 44% on 1 change with doping, which misses; doped tetragonal and cubic films' static permittivity, 41% on 6 values (mark 25%), which misses; yttria-stabilised zirconia's optical permittivity, 9% on 1 value (mark 10%).", "For HfO2 and its alloys alone, the sizes were off by these amounts: static permittivity −31 to +145% (8 values).", "For ZrO2 and its alloys alone, the sizes were off by these amounts: static permittivity −11 to +27% (6 values); optical permittivity +9% (1 value).", "Laboratories differ by up to about half on these permittivities. Stiffnesses, piezoelectric constants, strained films and uncompensated vacancies weren't checked against measurements.", "Against denser k-meshes, in one or two doped cells, the semilocal permittivities, stiffnesses and e33 moved by 0.2% at most, and the shears' e by under 2%, but the one k-point splits tetragonal HfO2's two equal principal values by up to 6%.", "In 16 polar cells VASP, along our DFT code's patterns of shifts, differed on average by 2.9% in the ions' part of ε33, 3.7% in e33 and 0.6% in C33.", "In 3 doped hafnias, the standard deviation between two or three quasi-random arrangements was 0 to 2% in the monoclinic phase's mean static permittivity, 1 to 5% in the polar one's, 18 to 39% in the tetragonal one's and 7 to 43% in e33.", "In 5 doped zirconias, the standard deviation between two or three quasi-random arrangements was 0 to 1% in the monoclinic phase's mean static permittivity, 1 to 10% in the polar one's, 2 to 7% in the tetragonal one's and 3 to 32% in e33."], "doubts": ["Some of these results are doubtful; see the notes after them."], "phases": {"polar orthorhombic (Pca2₁)": {"mean_static_permittivity": {"r²SCAN+rVV10": 23.8, "r²SCAN": 24.4, "PBEsol": 24.7, "LDA": 26.1, "HSE06": 24.3}, "static_permittivity_11_22_33": {"r²SCAN+rVV10": [19.6, 23.0, 28.9], "r²SCAN": [20.2, 24.0, 29.0], "PBEsol": [20.8, 24.6, 28.8], "LDA": [19.8, 23.5, 35.0], "HSE06": [20.7, 23.9, 28.4]}, "mean_optical_permittivity": {"r²SCAN+rVV10": 4.74, "r²SCAN": 4.72, "PBEsol": 5.16, "LDA": 5.16, "HSE06": 4.41}, "e33_C_per_m2": {"r²SCAN+rVV10": -1.1, "r²SCAN": -0.94, "PBEsol": -1.03, "LDA": -0.88}, "e31_C_per_m2": {"r²SCAN+rVV10": -0.84, "r²SCAN": -1.11, "PBEsol": -0.82, "LDA": 0.57}, "e32_C_per_m2": {"r²SCAN+rVV10": -1.72, "r²SCAN": -1.58, "PBEsol": -1.53, "LDA": -1.94}, "e15_C_per_m2": {"r²SCAN+rVV10": 0.0, "r²SCAN": -0.02, "PBEsol": 0.02, "LDA": 0.2}, "e24_C_per_m2": {"r²SCAN+rVV10": 0.7, "r²SCAN": 0.71, "PBEsol": 0.73, "LDA": 0.82}, "d33_pm_per_V": {"r²SCAN+rVV10": -1.3, "r²SCAN": -0.8, "PBEsol": -1.3, "LDA": -0.6}, "d31_pm_per_V": {"r²SCAN+rVV10": 0.5, "r²SCAN": -1.0, "PBEsol": 0.1, "LDA": 10.0}, "d32_pm_per_V": {"r²SCAN+rVV10": -4.6, "r²SCAN": -3.7, "PBEsol": -4.0, "LDA": -10.1}, "d15_pm_per_V": {"r²SCAN+rVV10": 0.2, "r²SCAN": 0.4, "PBEsol": 0.7, "LDA": 4.6}, "d24_pm_per_V": {"r²SCAN+rVV10": 9.7, "r²SCAN": 10.4, "PBEsol": 10.8, "LDA": 12.1}, "d33f_pm_per_V": {"r²SCAN+rVV10": -2.73, "r²SCAN": -2.25, "PBEsol": -2.67, "LDA": -1.4}, "C11_C22_C33_GPa": {"r²SCAN+rVV10": [343, 357, 379], "r²SCAN": [324, 350, 379], "PBEsol": [330, 342, 364], "LDA": [345, 362, 381]}, "C23_C13_C12_GPa": {"r²SCAN+rVV10": [129, 109, 139], "r²SCAN": [126, 101, 125], "PBEsol": [125, 108, 134], "LDA": [137, 119, 160]}, "C44_C55_C66_GPa": {"r²SCAN+rVV10": [75, 64, 99], "r²SCAN": [74, 58, 91], "PBEsol": [71, 61, 94], "LDA": [73, 54, 101]}, "Hill_bulk_and_shear_moduli_GPa": {"r²SCAN+rVV10": [203, 91], "r²SCAN": [193, 87], "PBEsol": [196, 86], "LDA": [211, 85]}, "gap_eV": {"r²SCAN+rVV10": 4.01, "r²SCAN": 4.07, "PBEsol": 3.55, "LDA": 3.55, "HSE06": 5.21}, "lattice_constants_A": {"r²SCAN+rVV10": [5.252, 5.044, 5.094], "r²SCAN": [5.269, 5.056, 5.108], "PBEsol": [5.244, 5.039, 5.088], "LDA": [5.195, 5.002, 5.046], "HSE06": [5.26, 5.053, 5.101]}, "no_value": {"HSE06": "It's unstable against some strain, so nothing that rests on its stiffness is given."}, "what_explains_them_in_r²SCAN+rVV10": {"volume_per_cation_site_A3": 33.73, "density_g_per_cm3": 7.823, "by_element": {"Y": {"coordination": 6.6, "bond_A": 2.271, "bader_charge_e": 2.25, "mean_born_charge_e": 3.95, "shift_against_O_pm_per_MV_per_cm": 1.3, "shift_against_O_pm_per_percent_of_strain": -1.4}, "Hf": {"coordination": 6.6, "bond_A": 2.126, "bader_charge_e": 2.72, "mean_born_charge_e": 5.16, "shift_against_O_pm_per_MV_per_cm": 1.02, "shift_against_O_pm_per_percent_of_strain": -0.73}, "Zr": {"coordination": 6.5, "bond_A": 2.136, "bader_charge_e": 2.68, "mean_born_charge_e": 5.26, "shift_against_O_pm_per_MV_per_cm": 1.17, "shift_against_O_pm_per_percent_of_strain": -0.97}, "Ga": {"coordination": 5.1, "bond_A": 1.969, "bader_charge_e": 1.99, "mean_born_charge_e": 3.43, "shift_against_O_pm_per_MV_per_cm": 0.72, "shift_against_O_pm_per_percent_of_strain": -0.41}, "O": {"coordination": 3.3, "bond_A": 2.123, "bader_charge_e": -1.36, "mean_born_charge_e": -2.59}}, "largest_shear_stress_that_the_held_shape_leaves_GPa": 1.3, "anions'_mean_polar_shift_A": 0.247, "vacancies'_and_guest_anions'_sites": [{"what": "anion vacancy", "bonded_sites": ["Ga", "Hf", "Zr"], "nearest_dopant_A": 2.1, "nearest_vacancy_A": 2.8}, {"what": "anion vacancy", "bonded_sites": ["Ga", "Zr", "Zr"], "nearest_dopant_A": 2.2, "nearest_vacancy_A": 2.8}], "effective_polar_frequency_per_cm": 290, "ions'_part_of_the_permittivity_33": {"linear": 24.2, "between fields of ±1 MV/cm": 24.6}, "with_the_ions_clamped": {"e33_C_per_m2": 0.53, "C33_GPa": 430}, "ions'_part_of_e33_C_per_m2": {"linear": -1.63, "between strains of ±0.5%": -1.63}}}, "tetragonal (P4₂/nmc)": {"mean_static_permittivity": {"r²SCAN+rVV10": 35.8, "r²SCAN": 33.6, "PBEsol": 43.7, "LDA": 31.8, "HSE06": 31.9}, "static_permittivity's_principal_values": {"r²SCAN+rVV10": [21.4, 41.6, 44.5], "r²SCAN": [21.4, 38.2, 41.1], "PBEsol": [23.3, 46.2, 61.5], "LDA": [22.6, 34.0, 38.9], "HSE06": [21.2, 35.7, 39.0]}, "mean_optical_permittivity": {"r²SCAN+rVV10": 4.78, "r²SCAN": 4.76, "PBEsol": 5.21, "LDA": 5.22, "HSE06": 4.45}, "gap_eV": {"r²SCAN+rVV10": 4.51, "r²SCAN": 4.49, "PBEsol": 4.02, "LDA": 4.01, "HSE06": 5.69}, "lattice_constants_A": {"r²SCAN+rVV10": [5.086, 5.152, 5.076], "r²SCAN": [5.102, 5.171, 5.089], "PBEsol": [5.08, 5.14, 5.069], "LDA": [5.04, 5.082, 5.026], "HSE06": [5.095, 5.161, 5.081]}, "share_of_Hf_and_Zr_with_eight_bonds_of_those_that_vacancies_allow": {"r²SCAN+rVV10": 0.67, "r²SCAN": 0.62, "PBEsol": 0.71, "LDA": 0.81, "HSE06": 0.57}, "no_value": {"r²SCAN+rVV10": "It's unstable against some strain, so nothing that rests on its stiffness is given."}, "what_explains_them_in_r²SCAN+rVV10": {"volume_per_cation_site_A3": 33.25, "density_g_per_cm3": 7.936, "by_element": {"Y": {"coordination": 7.8, "bond_A": 2.318, "bader_charge_e": 2.26, "mean_born_charge_e": 3.96, "shift_against_O_pm_per_MV_per_cm": 1.1}, "Hf": {"coordination": 6.7, "bond_A": 2.131, "bader_charge_e": 2.73, "mean_born_charge_e": 5.2, "shift_against_O_pm_per_MV_per_cm": 1.49}, "Zr": {"coordination": 6.4, "bond_A": 2.141, "bader_charge_e": 2.69, "mean_born_charge_e": 5.31, "shift_against_O_pm_per_MV_per_cm": 1.62}, "Ga": {"coordination": 4.0, "bond_A": 1.891, "bader_charge_e": 1.99, "mean_born_charge_e": 3.27, "shift_against_O_pm_per_MV_per_cm": 1.25}, "O": {"coordination": 3.2, "bond_A": 2.128, "bader_charge_e": -1.36, "mean_born_charge_e": -2.61}}, "largest_shear_stress_that_the_held_shape_leaves_GPa": 1.0, "anions'_mean_tetragonal_shift_along_a_b_c_A": [0.1, 0.24, 0.03], "vacancies'_and_guest_anions'_sites": [{"what": "anion vacancy", "bonded_sites": ["Ga", "Hf", "Hf", "Hf"], "nearest_dopant_A": 2.4, "nearest_vacancy_A": 6.3}, {"what": "anion vacancy", "bonded_sites": ["Hf", "Hf", "Hf", "Hf"], "nearest_dopant_A": 4.3, "nearest_vacancy_A": 6.3}], "effective_polar_frequency_per_cm": 228, "ions'_part_of_the_permittivity_33": {"linear": 36.6, "between fields of ±1 MV/cm": 36.6}}}, "monoclinic (P2₁/c)": {"mean_static_permittivity": {"r²SCAN+rVV10": 19.0, "r²SCAN": 19.1, "PBEsol": 19.6, "LDA": 18.7, "HSE06": 18.1}, "static_permittivity's_principal_values": {"r²SCAN+rVV10": [15.9, 20.4, 20.8], "r²SCAN": [16.2, 20.3, 20.8], "PBEsol": [16.6, 21.0, 21.2], "LDA": [15.8, 20.0, 20.3], "HSE06": [15.7, 18.9, 19.8]}, "mean_optical_permittivity": {"r²SCAN+rVV10": 4.59, "r²SCAN": 4.56, "PBEsol": 4.97, "LDA": 4.98, "HSE06": 4.26}, "Hill_bulk_and_shear_moduli_GPa": {"r²SCAN+rVV10": [182, 82]}, "gap_eV": {"r²SCAN+rVV10": 4.36, "r²SCAN": 4.38, "PBEsol": 3.81, "LDA": 3.81, "HSE06": 5.53}, "lattice_constants_A": {"r²SCAN+rVV10": [5.298, 5.134, 5.174], "r²SCAN": [5.32, 5.153, 5.186], "PBEsol": [5.297, 5.135, 5.174], "LDA": [5.247, 5.091, 5.133], "HSE06": [5.316, 5.153, 5.177]}, "what_explains_them_in_r²SCAN+rVV10": {"angles_deg": [90.0, 90.0, 98.9], "volume_per_cation_site_A3": 34.76, "density_g_per_cm3": 7.591, "by_element": {"Y": {"coordination": 6.7, "bond_A": 2.27, "bader_charge_e": 2.25, "mean_born_charge_e": 3.92, "shift_against_O_pm_per_MV_per_cm": 0.49}, "Hf": {"coordination": 6.5, "bond_A": 2.115, "bader_charge_e": 2.71, "mean_born_charge_e": 5.07, "shift_against_O_pm_per_MV_per_cm": 0.55}, "Zr": {"coordination": 6.6, "bond_A": 2.138, "bader_charge_e": 2.68, "mean_born_charge_e": 5.21, "shift_against_O_pm_per_MV_per_cm": 0.59}, "Ga": {"coordination": 4.8, "bond_A": 1.973, "bader_charge_e": 1.99, "mean_born_charge_e": 3.49, "shift_against_O_pm_per_MV_per_cm": 1.31}, "O": {"coordination": 3.3, "bond_A": 2.124, "bader_charge_e": -1.35, "mean_born_charge_e": -2.56}}, "largest_shear_stress_that_the_held_shape_leaves_GPa": 2.0, "vacancies'_and_guest_anions'_sites": [{"what": "anion vacancy", "bonded_sites": ["Ga", "Hf", "Zr"], "nearest_dopant_A": 2.1, "nearest_vacancy_A": 8.5}, {"what": "anion vacancy", "bonded_sites": ["Ga", "Hf", "Hf"], "nearest_dopant_A": 2.1, "nearest_vacancy_A": 8.5}], "effective_polar_frequency_per_cm": 328, "ions'_part_of_the_permittivity_33": {"linear": 15.0, "between fields of ±1 MV/cm": 15.0}}}}, "changes": {"from": "Hf0.5Zr0.5O2, stress-free", "the polar phase's mean static permittivity": {"r²SCAN+rVV10": 0.9, "r²SCAN": 0.8, "PBEsol": 0.5, "LDA": 3.4, "HSE06": 1.6, "methods_agree_on_the_sign": "yes"}, "the polar phase's e33, in C/m²": {"r²SCAN+rVV10": 0.42, "r²SCAN": 0.43, "PBEsol": 0.41, "LDA": 0.73, "methods_agree_on_the_sign": "yes"}, "the polar phase's d33 with its plane clamped, in pm/V": {"r²SCAN+rVV10": 1.15, "r²SCAN": 1.23, "PBEsol": 1.15, "LDA": 2.76, "methods_agree_on_the_sign": "yes"}, "the tetragonal phase's mean static permittivity": {"r²SCAN+rVV10": -24.4, "r²SCAN": -43.7, "PBEsol": -19.7, "LDA": -14.4, "HSE06": -31.0, "methods_agree_on_the_sign": "yes"}, "the monoclinic phase's mean static permittivity": {"r²SCAN+rVV10": 0.5, "r²SCAN": 0.3, "PBEsol": 0.2, "LDA": 0.2, "HSE06": 0.0, "methods_agree_on_the_sign": "too close to tell"}}, "r²SCAN+rVV10_structure_of_the_polar_phase": {"cell_A": [[10.503, 0.0, 0.0], [0.0, 10.087, 0.0], [0.0, 0.0, 10.188]], "fractional_positions": {"Y": "0.9839 0.9943 0.9969; 0.4907 0.4900 0.5014", "Hf": "0.9836 0.9922 0.4993; 0.0202 0.7581 0.2540; 0.9868 0.4960 0.4982; 0.0146 0.2619 0.7503; 0.7364 0.7596 0.5012; 0.7416 0.2727 0.5235; 0.5140 0.7449 0.7410; 0.5178 0.7564 0.2474; 0.4795 0.4850 0.0061; 0.5116 0.2596 0.7571; 0.2721 0.9940 0.2459; 0.2303 0.7542 0.0004; 0.2378 0.7630 0.5007; 0.2313 0.2581 0.0051", "Zr": "0.0140 0.7582 0.7477; 0.9836 0.4939 0.9999; 0.0171 0.2570 0.2536; 0.7595 0.9930 0.7507; 0.7717 0.9695 0.2407; 0.7324 0.7434 0.9877; 0.7634 0.4827 0.2515; 0.7420 0.2697 0.9923; 0.4784 0.9728 0.9851; 0.4902 0.9973 0.5011; 0.2613 0.9913 0.7478; 0.2651 0.4913 0.7524; 0.2627 0.4937 0.2515; 0.2348 0.2603 0.5043", "Ga": "0.7803 0.5067 0.7386; 0.4911 0.2793 0.2666", "O": "0.8576 0.8576 0.8694; 0.8836 0.8608 0.6230; 0.8748 0.8479 0.3763; 0.8766 0.8453 0.1282; 0.9303 0.5962 0.8229; 0.8205 0.5930 0.5693; 0.9346 0.5866 0.3171; 0.8097 0.5797 0.0713; 0.8582 0.3684 0.8682; 0.8918 0.3623 0.6249; 0.8639 0.3535 0.3792; 0.8881 0.3553 0.1251; 0.9132 0.1087 0.8214; 0.8164 0.0951 0.5702; 0.9185 0.0916 0.3245; 0.7912 0.1019 0.0924; 0.6090 0.8756 0.8649; 0.6352 0.8999 0.6194; 0.6250 0.8968 0.3692; 0.6287 0.8920 0.1138; 0.6816 0.6432 0.8162; 0.5727 0.6715 0.5682; 0.6808 0.6509 0.3259; 0.5674 0.6503 0.0750; 0.5987 0.3748 0.8940; 0.6486 0.3954 0.6516; 0.6216 0.3545 0.3794; 0.6274 0.3652 0.1364; 0.6599 0.1379 0.8551; 0.5755 0.1626 0.5807; 0.3626 0.8515 0.8736; 0.3856 0.8587 0.6238; 0.3716 0.8649 0.3713; 0.3840 0.8482 0.1209; 0.4335 0.5856 0.8261; 0.3176 0.6005 0.5818; 0.4311 0.5927 0.3086; 0.3110 0.5848 0.0665; 0.3586 0.3535 0.8800; 0.3804 0.3482 0.6328; 0.3586 0.3590 0.3769; 0.3833 0.3491 0.1311; 0.4252 0.0884 0.8194; 0.3208 0.0900 0.5651; 0.4622 0.1027 0.3102; 0.3328 0.0923 0.0699; 0.1179 0.8874 0.8699; 0.1339 0.8953 0.6208; 0.1183 0.8993 0.3746; 0.1421 0.8905 0.1301; 0.1784 0.6538 0.8261; 0.0691 0.6628 0.5679; 0.1836 0.6620 0.3256; 0.0623 0.6629 0.0732; 0.1115 0.3889 0.8780; 0.1334 0.3971 0.6259; 0.1143 0.3929 0.3771; 0.1339 0.3976 0.1262; 0.1743 0.1532 0.8289; 0.0679 0.1573 0.5757; 0.1867 0.1563 0.3227; 0.0739 0.1632 0.0836"}}, "notes_on_the_results": {"doubts": ["In HSE06 the polar cell would deform if it were wholly free, so its permittivity is only that of a held cell.", "In r²SCAN+rVV10, r²SCAN, PBEsol and HSE06 the tetragonal cell has distorted with the cell's own period, and only 57 to 71% of the Hf and Zr that could have eight bonds keep them. That can halve its permittivity.", "In r²SCAN+rVV10 the tetragonal cell would deform if it were wholly free, so its permittivity is only that of a held cell. The other methods weren't tested for that."]}, "run_times": ["one phase's search with PET-MAD, and its r²SCAN+rVV10 relaxations in our DFT code, 6 runs (94 atoms): 1,390 to 5,653 s each on 8 vCPUs (Intel Xeon).", "r²SCAN+rVV10 relaxations and responses to fields and strains, for 3 phases, in our DFT code (94 atoms): 19,761 s on 8 vCPUs (Intel Xeon).", "the phases relaxed again in r²SCAN, in our DFT code, with steps from PET-MAD (94 atoms): 608 s on 8 vCPUs (Intel Xeon).", "r²SCAN relaxations and responses to fields and strains, for 3 phases, in our DFT code (94 atoms): 4,406 s on 8 vCPUs (Intel Xeon).", "the phases relaxed again in PBEsol, in our DFT code, with steps from PET-MAD (94 atoms): 163 s on 8 vCPUs (Intel Xeon).", "PBEsol relaxations and responses to fields and strains, for 3 phases, in our DFT code (94 atoms): 2,143 s on 8 vCPUs (AMD EPYC).", "the phases relaxed again in LDA, in our DFT code, with steps from PET-MAD (94 atoms): 139 s on 8 vCPUs (AMD EPYC).", "LDA relaxations and responses to fields and strains, for 3 phases, in our DFT code (94 atoms): 3,234 s on 8 vCPUs (Intel Xeon).", "HSE06 relaxations and responses to fields and strains, for 3 phases, in our DFT code (94 atoms): 22,274 s on 16 vCPUs (Intel Xeon)."]}